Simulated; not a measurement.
{"formula": "Ba2Ni2In", "space_group": "C2/m", "property": "magnetic ground state among collinear orders", "method": {"name": "r²SCAN+rVV10", "program": "dft", "known_error": "On metals with no moment on V to Ni or in an f shell in our tests, it told rightly whether a magnet has a net moment or is an antiferromagnet in 4 of 7, gave moments to 7 of 18 that have no magnetic order, and made weak magnets' moments several times too large. Its competing phases and elements may have used any of our builds. Put on one zero, their energies agreed within 0.13 meV per atom in nine of ten, but about one magnetic run in fifty ended in another state."}, "notes": ["The moments are spins alone, and a site's is that within a sphere whose radius is about 0.4 of its atom's shortest bond."], "caution": "Some of these results are doubtful; see the notes after them.", "values": {"magnetic_order": "antiferromagnetic", "kind_of_order_is_decided_in_this_method": true, "net_moment_μB_per_formula_unit": 0.0, "site_moments_μB": {"Ba": [0.02, -0.02], "Ni": [0.01, -0.01]}, "list_of_orders": [{"order": "the ground state's order (spins opposed in 2/3 of the Ba–Ba pairs at 4.43 Å and 1/3 at 5.72 Å)", "energy_meV_per_magnetic_atom": -1.2}, {"order": "parallel spins", "energy_meV_per_magnetic_atom": 0}, {"order": "spins opposed in none of the Ba–Ba pairs at 4.43 Å and all at 5.72 Å", "energy_meV_per_magnetic_atom": 0.6}]}, "structure": {"cell": {"a": 7.693, "b": 4.447, "c": 9.773, "beta": 108.96}, "sites": [["Ba", "4i", 0.2215, 0, 0.7232], ["Ni", "4i", 0.3489, 0, 0.0381], ["In", "2a", 0, 0, 0]], "relaxed_in": "r²SCAN+rVV10", "starting_structure": "a calculated one from the Alexandria database"}, "ground_state": {"method": "r²SCAN+rVV10", "program": "dft", "energy_above_hull_meV_per_atom": 106}, "notes_on_the_results": {"notes": ["By their coarse meshes of k-points, the list's energies can be several meV off.", "The crystal's relaxation began in space group R-3m with 5 atoms in the primitive cell, and didn't keep that symmetry.", "Spins are opposed in 2/3 of the Ba–Ba pairs at 4.44 Å and in none at 4.58 Å. Each spin is spread over several atoms or lies between them. The spin density's absolute value adds up to 0.71 μB per formula unit, and the moments within atomic spheres, without their signs, to 0.04. The state that counts as parallel spins has a net moment of 0.91 μB per formula unit. DFT often gives a metal weak moments that the real one lacks, so this one's may not be real.", "This is the lowest state found from 12 collinear starts. The list's distances and energies, per Ba, are from rougher runs with fewer k-points, on the structure relaxed from parallel spins. With the two compared states relaxed and with the full k-points, this state lies 25 meV per Ba below parallel spins. Most of the moment lies outside the spheres of the atoms that count as magnetic, so these energies aren't couplings between those atoms' spins. The list leaves out the starts that lost their opposed spins, or that were compared only on other k-points, and some higher states. On the structure relaxed from parallel spins, this order lies 1.9 meV per Ba below them with the full k-points, and 2.0 below them with a finer mesh.", "This order ends lower than in the list, after a relaxation that strains the crystal by up to 10.6% and shifts atoms by up to 0.56 Å.", "A start with parallel spins that is relaxed from this order's structure ends 13.3 meV per Ba above it. So the larger difference holds a change of structure, and isn't only a coupling of the spins."]}}